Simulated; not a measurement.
{"formula": "ZnTiNb2O8", "space_group": "P2", "property": "large polarons", "method": {"name": "r²SCAN, by Fröhlich's model and Feynman's solution of it, from the band masses, the Born charges and the vibrations at Γ", "program": "dft", "known_error": "In our tests on six simple semiconductors and halides, the electrons' coupling lay within 20% of the value that follows from measurements in five (listed by Devreese, arXiv:cond-mat/0004497) and was half of it in CuCl (whose measured phonon we took from memory), and holes, edges of d or f bands and compounds of Pb, Bi or Po weren't tested."}, "notes": ["Masses are in electron masses, at the polar phonons' energy from each band edge, and α is the Fröhlich coupling. The model leaves out short-range forces, which can trap a carrier whatever its α.", "Here k is in the reciprocal vectors of the cell that is given.", "The remaining notes are on the crystal's structure and ground state.", "The gap in r²SCAN is typically 20 to 30% too narrow, by our tests."], "caution": "Some of these results are doubtful; see the notes after them.", "values": {"electron_frohlich_coupling": 5.23, "electron_polaron_binding_meV": 420, "electron_polaron_mass_m_e": null, "hole_frohlich_coupling": null, "hole_polaron_binding_meV": null, "hole_polaron_mass_m_e": null, "mean_longitudinal_polar_phonon_meV": 76}, "structure": {"cell": {"a": 4.699, "b": 5.687, "c": 4.958, "beta": 91.54}, "sites": [["Zn", "1a", 0, 0, 0], ["Ti", "1c", 0.5, 0.4727, 0], ["Nb", "1b", 0, 0.6172, 0.5], ["Nb", "1d", 0.5, 0.1098, 0.5], ["O", "2e", 0.2255, 0.9125, 0.3399], ["O", "2e", 0.2428, 0.6777, 0.8198], ["O", "2e", 0.2627, 0.4213, 0.3197], ["O", "2e", 0.291, 0.2021, 0.8141]], "relaxed_in": "r²SCAN", "starting_structure": "a calculated one from the Materials Project"}, "ground_state": {"method": "r²SCAN", "program": "dft", "energy_above_hull_meV_per_atom": 23, "magnetic_order": "none"}, "notes_on_the_results": {"notes": ["ε∞ is 5.79 and ε₀ is 101, and 1/ε∞ − 1/ε₀, as a mean over directions, is 0.159. The longitudinal polar modes that screen most lie between 34 and 103 meV. One mean stands for them only roughly.", "Electrons, at the zone-boundary point k = (0, 0.5, 0): the conductivity mass is 3.3, and α uses ⟨√m⟩² = 5.4. Summed over the polar modes, α is 5.23, and with a mean phonon of 74 meV the length √(ħ/2mω) is 3.1 Å. The polaron is bound by 420 meV, and its mass is 110. With the band's anisotropy, the coupling is taken to add to the polaron's mass as α = 8.06 would in a round band. By direction and band, the masses run from about 1.2 to 29 or more, so one mass stands for them only roughly. The polaron's mass counts as no value, since at so strong a coupling it rises steeply with any error in α, and the carrier may trap itself.", "Holes, at a point near k = (0.22, 0, −0.24): the conductivity mass is 2.8, and α uses ⟨√m⟩² = 3.2. Summed over the polar modes, α is 3.92, and with a mean phonon of 76 meV the length √(ħ/2mω) is 4.0 Å. The polaron is bound by 315 meV, and its mass is 8.2. With the band's anisotropy, the coupling is taken to add to the polaron's mass as α = 4.34 would in a round band. By direction and band, the masses run from about 2.2 to 8.4 or more, so one mass stands for them only roughly. So heavy a carrier, with so short a length, may really be a small polaron, which this model doesn't describe. None of these numbers for the holes counts as a value, since in r²SCAN another valley at a point near k = (0.06, 0.5, −0.34), or a flat stretch of the band, lies within 0.05 eV of their edge, and the model leaves that out."]}, "run_times": {"this_property": ["r²SCAN DFPT Γ-point phonons, permittivity and Born charges with their ground state (12 atoms, 72 k-points, further k-points of its own for the field's response): 49 s on 4 vCPUs (AMD EPYC 9R45).", "r²SCAN DFPT Γ-point phonons with their ground state (12 atoms, 256 k-points): 62 s on 16 vCPUs (Intel Xeon).", "r²SCAN single point with band energies, 5 runs (12 atoms, 72 k-points): from 8 s (bands at 7 k-points) to 19 s (bands at 105 k-points) on 4 vCPUs (AMD EPYC), summing to 64 s.", "r²SCAN single point with band energies (12 atoms, 72 k-points, bands at 197 k-points): 11 s on 16 vCPUs (AMD EPYC).", "Together these used 27 vCPU-minutes."]}}